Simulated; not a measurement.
{"formula": "Na3Ag3P2", "space_group": "R-3m", "property": "spin–orbit splittings at the band edges", "method": {"name": "r²SCAN with spin–orbit coupling", "program": "dft", "known_error": "In our tests on 11 semiconductors with no atom heavier than tellurium, r²SCAN's split-off energies were typically 5% under the measured ones (in Carrier and Wei, arXiv:cond-mat/0403409), while its gaps are usually too narrow, and its spin splittings have had only one test against measurement (Sakano et al., arXiv:1205.3005)."}, "notes": ["The bands, and so the gap, were made self-consistent with spin–orbit coupling, with no atom moved.", "The crystal has an inversion, which with time reversal keeps every level twofold, so no band's spins are split.", "Coordinates of k are in the reciprocal axes of the conventional cell."], "values": {"r²SCAN_gap_without_the_coupling_eV": 0.59, "r²SCAN_gap_with_the_coupling_eV": 0.56, "valence_top_at": "zone-boundary point k = (0, 0, 1.5)", "conduction_bottom_at": "Γ", "valence_spin_splitting_meV": 0, "valence_spin_splitting_coefficient_α_eV_Å": 0, "conduction_spin_splitting_meV": 0, "conduction_spin_splitting_coefficient_α_eV_Å": 0}, "structure": {"cell": {"a": 5.594, "c": 19.662}, "sites": [["Na", "3a", 0, 0, 0], ["Na", "6c", 0, 0, 0.4051], ["Ag", "9d", 0.5, 0, 0.5], ["P", "6c", 0, 0, 0.2609]], "relaxed_in": "r²SCAN", "starting_structure": "a calculated one, made by putting other elements into a structure from the Materials Project or the Crystallography Open Database and relaxing it with the learned potential PET-OMat"}, "ground_state": {"method": "r²SCAN", "program": "dft", "energy_above_hull_meV_per_atom": 31, "magnetic_order": "none"}, "notes_on_the_results": {"notes": ["Without the coupling, neither edge is a threefold level that lies clear of the other bands, so no split-off energy is given.", "The remaining notes are on the crystal's structure and ground state.", "At its size, the gap in r²SCAN is typically 20 to 40% too narrow, by our tests, and can be under half the real one."]}, "run_times": {"this_property": ["r²SCAN+SOC single point with band energies (8 atoms, 108 k-points, with a search for the band edges over many further k-points): 11 s on 16 vCPUs (Intel Xeon)."]}}